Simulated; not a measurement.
{"series": "Added O atoms in amorphous In–Ga–Zn oxides with Ga:Zn = 1:2", "what_changes": "In's share of the cations, and the rate of cooling where the members' names differ in it", "about": "These values are gathered from the members' own records, and the series may have further members that aren't given here. A pair of members is compared in the methods that have both. The methods disagree on it if two put it in opposite orders, each by more than any stated margin, and it's otherwise too close to tell if one is within that margin. Signs are counted likewise. A percentage is null where the mean size is within the margin. Agreement between methods doesn't show that they're right.", "quantities": [{"quantity": "the mean over sites of the barrier of the lowest hop found at charge −2 (the spare oxide ion moves on), in eV"}, {"quantity": "the mean over sites of log10 of the rate per second of the lowest hop found at charge −2 (the spare oxide ion moves on), at 400 °C", "methods_and_checks": ["Plane-wave PAW DFT in our DFT code, in periodic amorphous cells of about 72 metal atoms that a learned potential quenched and r²SCAN relaxed. r²SCAN found the structures, and the hybrids are single points there. DD-PBE0 has 1/ε∞ of exact exchange, and HISS is a double range-separated hybrid. Each site is an O that was chosen at random, apart from its cell's others. \"HSE06, relaxed\" is no single point, but has each structure converged again in HSE06. At each charge DFT relaxed starting structures about the site. Where a first round of those gave a form of the wanted sort, with an even number of electrons, a learned potential proposed more. The lowest form of that sort was taken, which needn't be the lowest in the cell. Where hops were searched, it then settled, step by step, into any lower minimum that it reaches with its charge kept, either over less than 0.2 eV or, if that minimum is no hop away, by a way no higher than its lowest hop. The film wasn't annealed about it. At −2 the added O is an oxide ion like the rest, and is taken to be the one that is left over when all O are matched to the perfect film's sites by the least movement. At 0 two O are bonded, as a peroxide. The first starts lay within about 3.5 Å of the chosen O, and were followed wherever they relaxed to. The charge −1, which has one hole within 4.2 Å of the added O, was searched from their forms. A single hole counts as trapped if two atoms have at least 0.45 of its spin in r²SCAN, by Hirshfeld's moments. r²SCAN tends to spread a hole, and to distort the film too little about it. It may find none where a hybrid would, and the hybrids' single points may bind one too weakly. That, or a missed form, would make the correlation energy U too low. So a hole was also relaxed in HSE06 directly, with the metals pushed back from one O near the defect, and the spin set there. It began from r²SCAN's lowest minimum, or from the form with no hole, and r²SCAN's starts may include its result. In \"HSE06, relaxed\", levels and comparisons between sites take the lower of the two forms, unless that hole went over 4.2 Å away. Where it's over 0.1 eV the lower, those comparisons leave out the other methods' values that involve this charge, as a film's means always do. They leave out those values in every method where HSE06's hole didn't stay at the defect, and r²SCAN's lies over 0.2 eV above one that spread or went elsewhere. A hop moves the defect by over 1.5 Å, or changes which anions are bonded to each other. It keeps its charge all the way, and in r²SCAN has a barrier back of at least 0.15 eV. Ways on which the charge leaves for a band weren't aimed at, and don't count. An oxide ion often moves by pushing on the next, so any O within 3 Å of it may make that move. But where the spare's own place moves no more than 1.5 Å, it's called a rearrangement, and isn't ranked among the ion's hops. A peroxide's paths were searched without spin, so a lower one on which its two holes part would be missed. A hop's barrier is r²SCAN's highest saddle over the start, with no zero-point energy or correction for images. Where it has several, those within 0.1 eV of that one were tested too, and some lower ones, as where its prefactor is large. So was every saddle at which a peroxide's bond is over 1.6 Å long, or shared with a third O, as the hybrids raise those. Its rate adds the waiting time over any of them that lengthens the wait by a quarter or more in some method. An untested one may still be the slowest. A rate is along that one way, and counts no time in any minimum but the start. A hop's end may fall further. A single hop may be undone, so these aren't the activation energies of diffusion. A hop is a site's lowest of its sort in r²SCAN, even where the defect would sooner ionise. A site has no value where none of that sort was converged, and may have none where its search suggests a lower one, so those that have one needn't be typical. Nor has it one in a method in which the hop is shallow, with a filled level at its start or a counted saddle over the conduction edge or within 0.3 eV of it. Of a site's hops that end with the same sort of bonds among anions, only the lowest counts, and none does where a lower way was left unjoined. Rates are from harmonic transition-state theory with quantum modes and no thermal expansion, times Skodje and Truhlar's tunnelling factor for a parabolic barrier. A prefactor is one saddle's rate divided by exp(−barrier/kT), so it includes the zero-point energy, which the barrier leaves out. Every method's rate has r²SCAN's prefactor, in which any other mode within 15 cm⁻¹ of zero counts as 15. Two sites that lead to one form and hop count once. The methods share their sites, so they can agree on a difference that is only the sites' scatter. At 14 sites of seven such defects in two compositions, r²SCAN's search was repeated with about twice the starts and paths. Two, of F and Cl in an O's place, found lower starts and hadn't ended. Of the others' 14 lowest barriers, eight stayed within 0.05 eV, and six fell, by 3 to 23%, so a lower hop is often missed. Converged again in cells four times as large, in r²SCAN at the lower cutoff, 13 barriers moved by 0.06 eV (root mean square; 4% of their mean), and one of them by about 20%. Another, which moves 26 atoms, didn't converge there. At the same structures, 94 r²SCAN barriers, none of them O₂'s, differed in VASP by 0.05 eV (root mean square; 4% of their mean), and the oxide ion's by 9%. Against the RPA at the same structures, 131 barriers of F, Cl, N₂ and the oxide ion differed by 8% in r²SCAN, 4% in HSE06, 5% in DD-PBE0 and 14% in HISS (root mean squares, over their mean of 1.3 eV). But 31 of a peroxide were on average 5% under the RPA's in r²SCAN, and 28% over it in HSE06, 33% in DD-PBE0 and 55% in HISS. These defects' prefactors weren't tested, and nor was the harmonic approximation. We know of no measured barrier or rate that is surely this defect's, so these values are unchecked."], "members": [{"member": "In:Ga:Zn = 0:1:2, cooled at 30 K/ps", "note": "Over 14 of 14 sites, with a standard error of about 0.72. At 3 of them, in some method and with electrons at the conduction edge, the defect may sooner change its charge.", "r²SCAN": 7.0, "HSE06": 6.7, "DD-PBE0": 6.5, "HSE06, relaxed": 6.7}, {"member": "In:Ga:Zn = 1:3:6, cooled at 10 K/ps", "note": "Over 16 of 16 sites, with a standard error of about 0.46. At 1 of them, in some method and with electrons at the conduction edge, the defect may sooner change its charge.", "r²SCAN": 7.1, "HSE06": 6.7, "DD-PBE0": 6.5, "HSE06, relaxed": 6.7}, {"member": "In:Ga:Zn = 1:1:2, cooled at 30 K/ps", "note": "Over 13 of 16 sites, with a standard error of about 0.68. At 2 of them, in some method and with electrons at the conduction edge, the defect may sooner change its charge.", "r²SCAN": 7.4, "HSE06": 7.1, "DD-PBE0": 7.0, "HSE06, relaxed": 7.1}, {"member": "In:Ga:Zn = 2:1:2, cooled at 10 K/ps", "note": "Over 11 of 14 sites, with a standard error of about 0.65. At 2 of them, in some method and with electrons at the conduction edge, the defect may sooner change its charge.", "r²SCAN": 8.4, "HSE06": 8.4, "DD-PBE0": 8.3, "HSE06, relaxed": 8.4}, {"member": "In:Ga:Zn = 3:1:2, cooled at 10 K/ps", "note": "Over 10 of 14 sites, with a standard error of about 0.89. Those that have it needn't be typical. At 3 of them, in some method and with electrons at the conduction edge, the defect may sooner change its charge. At 1 of the 14 sites the hop is too fast for the theory in some method, and the mean takes its formula's rate all the same, up to kT/h.", "r²SCAN": 8.0, "HSE06": 7.9, "DD-PBE0": 7.9, "HSE06, relaxed": 7.9}], "agreement": {"margin": 1.25, "all methods": {"on_each_member's_sign": {"agree": 5, "disagree": 0}, "on_each_pair's_order": {"agree": 2, "disagree": 0, "too_close_to_tell": 8}}, "HSE06 against r²SCAN": {"on_each_member's_sign": {"agree": 5, "disagree": 0}, "on_each_pair's_order": {"agree": 2, "disagree": 0, "too_close_to_tell": 8}, "mean_difference": -0.22, "mean_absolute_difference_as_percent_of_the_mean_size": 2.9, "mean_absolute_difference_in_changes_between_members_as_percent_of_their_mean_size": null}, "DD-PBE0 against r²SCAN": {"on_each_member's_sign": {"agree": 5, "disagree": 0}, "on_each_pair's_order": {"agree": 2, "disagree": 0, "too_close_to_tell": 8}, "mean_difference": -0.34, "mean_absolute_difference_as_percent_of_the_mean_size": 4.5, "mean_absolute_difference_in_changes_between_members_as_percent_of_their_mean_size": null}, "HSE06, relaxed against r²SCAN": {"on_each_member's_sign": {"agree": 5, "disagree": 0}, "on_each_pair's_order": {"agree": 2, "disagree": 0, "too_close_to_tell": 8}, "mean_difference": -0.22, "mean_absolute_difference_as_percent_of_the_mean_size": 2.9, "mean_absolute_difference_in_changes_between_members_as_percent_of_their_mean_size": null}}}, {"quantity": "the mean over sites of the barrier of the lowest hop found at charge 0 (the O–O bond passes to another pair of O), in eV"}, {"quantity": "the mean over sites of log10 of the rate per second of the lowest hop found at charge 0 (the O–O bond passes to another pair of O), at 400 °C", "methods_and_checks": ["Plane-wave PAW DFT in our DFT code, in periodic amorphous cells of about 72 metal atoms that a learned potential quenched and r²SCAN relaxed. r²SCAN found the structures, and the hybrids are single points there. DD-PBE0 has 1/ε∞ of exact exchange, and HISS is a double range-separated hybrid. Each site is an O that was chosen at random, apart from its cell's others. \"HSE06, relaxed\" is no single point, but has each structure converged again in HSE06. At each charge DFT relaxed starting structures about the site. Where a first round of those gave a form of the wanted sort, with an even number of electrons, a learned potential proposed more. The lowest form of that sort was taken, which needn't be the lowest in the cell. Where hops were searched, it then settled, step by step, into any lower minimum that it reaches with its charge kept, either over less than 0.2 eV or, if that minimum is no hop away, by a way no higher than its lowest hop. The film wasn't annealed about it. At −2 the added O is an oxide ion like the rest, and is taken to be the one that is left over when all O are matched to the perfect film's sites by the least movement. At 0 two O are bonded, as a peroxide. The first starts lay within about 3.5 Å of the chosen O, and were followed wherever they relaxed to. The charge −1, which has one hole within 4.2 Å of the added O, was searched from their forms. A single hole counts as trapped if two atoms have at least 0.45 of its spin in r²SCAN, by Hirshfeld's moments. r²SCAN tends to spread a hole, and to distort the film too little about it. It may find none where a hybrid would, and the hybrids' single points may bind one too weakly. That, or a missed form, would make the correlation energy U too low. So a hole was also relaxed in HSE06 directly, with the metals pushed back from one O near the defect, and the spin set there. It began from r²SCAN's lowest minimum, or from the form with no hole, and r²SCAN's starts may include its result. In \"HSE06, relaxed\", levels and comparisons between sites take the lower of the two forms, unless that hole went over 4.2 Å away. Where it's over 0.1 eV the lower, those comparisons leave out the other methods' values that involve this charge, as a film's means always do. They leave out those values in every method where HSE06's hole didn't stay at the defect, and r²SCAN's lies over 0.2 eV above one that spread or went elsewhere. A hop moves the defect by over 1.5 Å, or changes which anions are bonded to each other. It keeps its charge all the way, and in r²SCAN has a barrier back of at least 0.15 eV. Ways on which the charge leaves for a band weren't aimed at, and don't count. An oxide ion often moves by pushing on the next, so any O within 3 Å of it may make that move. But where the spare's own place moves no more than 1.5 Å, it's called a rearrangement, and isn't ranked among the ion's hops. A peroxide's paths were searched without spin, so a lower one on which its two holes part would be missed. A hop's barrier is r²SCAN's highest saddle over the start, with no zero-point energy or correction for images. Where it has several, those within 0.1 eV of that one were tested too, and some lower ones, as where its prefactor is large. So was every saddle at which a peroxide's bond is over 1.6 Å long, or shared with a third O, as the hybrids raise those. Its rate adds the waiting time over any of them that lengthens the wait by a quarter or more in some method. An untested one may still be the slowest. A rate is along that one way, and counts no time in any minimum but the start. A hop's end may fall further. A single hop may be undone, so these aren't the activation energies of diffusion. A hop is a site's lowest of its sort in r²SCAN, even where the defect would sooner ionise. A site has no value where none of that sort was converged, and may have none where its search suggests a lower one, so those that have one needn't be typical. Nor has it one in a method in which the hop is shallow, with a filled level at its start or a counted saddle over the conduction edge or within 0.3 eV of it. Of a site's hops that end with the same sort of bonds among anions, only the lowest counts, and none does where a lower way was left unjoined. Rates are from harmonic transition-state theory with quantum modes and no thermal expansion, times Skodje and Truhlar's tunnelling factor for a parabolic barrier. A prefactor is one saddle's rate divided by exp(−barrier/kT), so it includes the zero-point energy, which the barrier leaves out. Every method's rate has r²SCAN's prefactor, in which any other mode within 15 cm⁻¹ of zero counts as 15. Two sites that lead to one form and hop count once. The methods share their sites, so they can agree on a difference that is only the sites' scatter. At 14 sites of seven such defects in two compositions, r²SCAN's search was repeated with about twice the starts and paths. Two, of F and Cl in an O's place, found lower starts and hadn't ended. Of the others' 14 lowest barriers, eight stayed within 0.05 eV, and six fell, by 3 to 23%, so a lower hop is often missed. Converged again in cells four times as large, in r²SCAN at the lower cutoff, 13 barriers moved by 0.06 eV (root mean square; 4% of their mean), and one of them by about 20%. Another, which moves 26 atoms, didn't converge there. At the same structures, 94 r²SCAN barriers, none of them O₂'s, differed in VASP by 0.05 eV (root mean square; 4% of their mean), and the oxide ion's by 9%. Against the RPA at the same structures, 131 barriers of F, Cl, N₂ and the oxide ion differed by 8% in r²SCAN, 4% in HSE06, 5% in DD-PBE0 and 14% in HISS (root mean squares, over their mean of 1.3 eV). But 31 of a peroxide were on average 5% under the RPA's in r²SCAN, and 28% over it in HSE06, 33% in DD-PBE0 and 55% in HISS. These defects' prefactors weren't tested, and nor was the harmonic approximation. We know of no measured barrier or rate that is surely this defect's, so these values are unchecked."], "members": [{"member": "In:Ga:Zn = 0:1:2, cooled at 30 K/ps", "note": "Over 13 of 14 sites, with a standard error of about 0.55. At 13 of them, in some method and with electrons at the conduction edge, the defect may sooner change its charge.", "r²SCAN": 5.4, "HSE06": 2.1, "DD-PBE0": 1.2, "HSE06, relaxed": 2.2}, {"member": "In:Ga:Zn = 1:3:6, cooled at 10 K/ps", "note": "Over 16 of 16 sites, with a standard error of about 0.60. At 16 of them, in some method and with electrons at the conduction edge, the defect may sooner change its charge.", "r²SCAN": 5.5, "HSE06": 2.2, "DD-PBE0": 1.5, "HSE06, relaxed": 2.3}, {"member": "In:Ga:Zn = 1:1:2, cooled at 30 K/ps", "note": "Over 15 of 16 sites, with a standard error of about 0.30. At 15 of them, in some method and with electrons at the conduction edge, the defect may sooner change its charge.", "r²SCAN": 5.7, "HSE06": 2.5, "DD-PBE0": 1.9, "HSE06, relaxed": 2.5}, {"member": "In:Ga:Zn = 2:1:2, cooled at 10 K/ps", "note": "Over 13 of 14 sites, with a standard error of about 0.32. At 13 of them, in some method and with electrons at the conduction edge, the defect may sooner change its charge.", "r²SCAN": 5.5, "HSE06": 2.6, "DD-PBE0": 2.3, "HSE06, relaxed": 2.6}, {"member": "In:Ga:Zn = 3:1:2, cooled at 10 K/ps", "note": "Over 13 of 14 sites, with a standard error of about 0.42. At 13 of them, in some method and with electrons at the conduction edge, the defect may sooner change its charge.", "r²SCAN": 5.8, "HSE06": 2.8, "DD-PBE0": 2.6, "HSE06, relaxed": 2.8}], "agreement": {"margin": 0.86, "all methods": {"on_each_member's_sign": {"agree": 0, "disagree": 0, "too_close_to_tell": 5}, "on_each_pair's_order": {"agree": 0, "disagree": 0, "too_close_to_tell": 10}}, "HSE06 against r²SCAN": {"on_each_member's_sign": {"agree": 5, "disagree": 0}, "on_each_pair's_order": {"agree": 0, "disagree": 0, "too_close_to_tell": 10}, "mean_difference": -3.14, "mean_absolute_difference_as_percent_of_the_mean_size": 56.3, "mean_absolute_difference_in_changes_between_members_as_percent_of_their_mean_size": null}, "DD-PBE0 against r²SCAN": {"on_each_member's_sign": {"agree": 5, "disagree": 0}, "on_each_pair's_order": {"agree": 0, "disagree": 0, "too_close_to_tell": 10}, "mean_difference": -3.68, "mean_absolute_difference_as_percent_of_the_mean_size": 65.9, "mean_absolute_difference_in_changes_between_members_as_percent_of_their_mean_size": null}, "HSE06, relaxed against r²SCAN": {"on_each_member's_sign": {"agree": 5, "disagree": 0}, "on_each_pair's_order": {"agree": 0, "disagree": 0, "too_close_to_tell": 10}, "mean_difference": -3.1, "mean_absolute_difference_as_percent_of_the_mean_size": 55.6, "mean_absolute_difference_in_changes_between_members_as_percent_of_their_mean_size": null}}}, {"quantity": "the mean over sites of the level (0/−2) from the conduction edge, in eV", "methods_and_checks": ["Plane-wave PAW DFT in our DFT code, in periodic amorphous cells of about 72 metal atoms that a learned potential quenched and r²SCAN relaxed. r²SCAN found the structures, and the hybrids are single points there. DD-PBE0 has 1/ε∞ of exact exchange, and HISS is a double range-separated hybrid. Each site is an O that was chosen at random, apart from its cell's others. \"HSE06, relaxed\" is no single point, but has each structure converged again in HSE06. At each charge DFT relaxed starting structures about the site. Where a first round of those gave a form of the wanted sort, with an even number of electrons, a learned potential proposed more. The lowest form of that sort was taken, which needn't be the lowest in the cell. Where hops were searched, it then settled, step by step, into any lower minimum that it reaches with its charge kept, either over less than 0.2 eV or, if that minimum is no hop away, by a way no higher than its lowest hop. The film wasn't annealed about it. At −2 the added O is an oxide ion like the rest, and is taken to be the one that is left over when all O are matched to the perfect film's sites by the least movement. At 0 two O are bonded, as a peroxide. The first starts lay within about 3.5 Å of the chosen O, and were followed wherever they relaxed to. The charge −1, which has one hole within 4.2 Å of the added O, was searched from their forms. A single hole counts as trapped if two atoms have at least 0.45 of its spin in r²SCAN, by Hirshfeld's moments. r²SCAN tends to spread a hole, and to distort the film too little about it. It may find none where a hybrid would, and the hybrids' single points may bind one too weakly. That, or a missed form, would make the correlation energy U too low. So a hole was also relaxed in HSE06 directly, with the metals pushed back from one O near the defect, and the spin set there. It began from r²SCAN's lowest minimum, or from the form with no hole, and r²SCAN's starts may include its result. In \"HSE06, relaxed\", levels and comparisons between sites take the lower of the two forms, unless that hole went over 4.2 Å away. Where it's over 0.1 eV the lower, those comparisons leave out the other methods' values that involve this charge, as a film's means always do. They leave out those values in every method where HSE06's hole didn't stay at the defect, and r²SCAN's lies over 0.2 eV above one that spread or went elsewhere. A formation energy has the Fermi level at the same method's conduction edge, counts O from ½O₂ at rest, and has Kumagai and Oba's correction for a charge's images. A level (q/q′) is the Fermi level at which those charges' lowest forms tie. Unless they say otherwise, levels are counted from the same method's conduction edge in the perfect cell, with its atoms at rest, so a positive one is in the band. The valence edge is that cell's highest filled level, and a level under it means that the holes would rather be in the band. Two charges' forms may lie at different places, and what is calculated from both then includes the energy of that move. A site that has no such form, as one that traps nothing, has no value. Two sites that lead to one form count once. The methods share their sites, so they can agree on a difference that is only the sites' scatter. At 30 sites of ten such defects in three compositions, r²SCAN's search was repeated with up to twice the starts and other random shakes. Of their 55 forms, 51 kept their energy within 0.05 eV. The other four differed by 0.3 to 0.5 eV (20 to 35% of r²SCAN's mean gap), two each way, so a search can miss a lower form. In cells four times as large, relaxed again in r²SCAN at the lower cutoff and with no new search, 55 formation energies moved by 0.13 eV, and 39 levels by 0.12 (root mean squares; both about 9% of that gap). Those of charged added O, of two holes and of two trapped electrons moved by up to 0.5. At the same structures, 16 r²SCAN levels differed in VASP by 0.04 eV, and 47 formation energies by 0.08 (root mean squares; 3 and 6% of that gap). From each method's conduction edge, 27 two-electron levels of added O, and of N, F or Cl in an O's place, lay on average 0.60 eV higher in r²SCAN than in the RPA with G₀W₀'s edge, and 0.42 higher in HSE06 (20 and 14% of G₀W₀'s gap). DD-PBE0's and HISS's differed from the RPA's by 2 and 4% of it (root mean squares). No energy or level of this defect in an amorphous film was compared with a measurement, so those and their trends with composition are unchecked. We found no sound measured energy of a peroxide of In, Ga or Zn. In crystals, the enthalpies of making Li₂O₂, SrO₂ and BaO₂ from their metals' oxides and O₂ were compared with measured ones, at 298 K and with r²SCAN's harmonic modes. HSE06's were too high by 0.29 eV for each added O (a root mean square; 49% of their size), which misses our bar of 0.2 eV, DD-PBE0's by 49%, HISS's by 41% and r²SCAN's by 27%. HSE06's changes between metals were off by 17% of the measured changes, within our bar of 50%. HSE06's gap of amorphous InGaZnO₄ is 21% under measured ones, and DD-PBE0's and HISS's are 8 to 9% over."], "members": [{"member": "In:Ga:Zn = 0:1:2, cooled at 30 K/ps", "note": "Over 14 of 14 sites, with a standard error of about 0.06. Hops were searched at 14 sites, which lets a form settle lower.", "r²SCAN": -1.15, "HSE06": -1.38, "DD-PBE0": -1.89, "HSE06, relaxed": -1.39}, {"member": "In:Ga:Zn = 1:3:6, cooled at 10 K/ps", "note": "Over 16 of 16 sites, with a standard error of about 0.04. Hops were searched at 16 sites, which lets a form settle lower.", "r²SCAN": -1.03, "HSE06": -1.24, "DD-PBE0": -1.69, "HSE06, relaxed": -1.26}, {"member": "In:Ga:Zn = 1:1:2, cooled at 30 K/ps", "note": "Over 15 of 16 sites, with a standard error of about 0.06. Hops were searched at 15 sites, which lets a form settle lower.", "r²SCAN": -0.89, "HSE06": -1.09, "DD-PBE0": -1.51, "HSE06, relaxed": -1.11}, {"member": "In:Ga:Zn = 2:1:2, cooled at 10 K/ps", "note": "Over 13 of 14 sites, with a standard error of about 0.06. Hops were searched at 14 sites, which lets a form settle lower.", "r²SCAN": -0.65, "HSE06": -0.81, "DD-PBE0": -1.17, "HSE06, relaxed": -0.84}, {"member": "In:Ga:Zn = 3:1:2, cooled at 10 K/ps", "note": "Over 14 of 14 sites, with a standard error of about 0.04. Hops were searched at 14 sites, which lets a form settle lower.", "r²SCAN": -0.61, "HSE06": -0.74, "DD-PBE0": -1.08, "HSE06, relaxed": -0.77}], "agreement": {"margin": 0.09, "all methods": {"on_each_member's_sign": {"agree": 5, "disagree": 0}, "on_each_pair's_order": {"agree": 9, "disagree": 0, "too_close_to_tell": 1}}, "HSE06 against r²SCAN": {"on_each_member's_sign": {"agree": 5, "disagree": 0}, "on_each_pair's_order": {"agree": 9, "disagree": 0, "too_close_to_tell": 1}, "mean_difference": -0.186, "mean_absolute_difference_as_percent_of_the_mean_size": 21.5, "mean_absolute_difference_in_changes_between_members_as_percent_of_their_mean_size": 17.1}, "DD-PBE0 against r²SCAN": {"on_each_member's_sign": {"agree": 5, "disagree": 0}, "on_each_pair's_order": {"agree": 9, "disagree": 0, "too_close_to_tell": 1}, "mean_difference": -0.602, "mean_absolute_difference_as_percent_of_the_mean_size": 69.5, "mean_absolute_difference_in_changes_between_members_as_percent_of_their_mean_size": 46.6}, "HSE06, relaxed against r²SCAN": {"on_each_member's_sign": {"agree": 5, "disagree": 0}, "on_each_pair's_order": {"agree": 9, "disagree": 0, "too_close_to_tell": 1}, "mean_difference": -0.208, "mean_absolute_difference_as_percent_of_the_mean_size": 24.0, "mean_absolute_difference_in_changes_between_members_as_percent_of_their_mean_size": 13.7}}}, {"quantity": "the mean over sites of the level (0/−1) from the conduction edge, in eV", "methods_and_checks": ["Plane-wave PAW DFT in our DFT code, in periodic amorphous cells of about 72 metal atoms that a learned potential quenched and r²SCAN relaxed. r²SCAN found the structures, and the hybrids are single points there. DD-PBE0 has 1/ε∞ of exact exchange, and HISS is a double range-separated hybrid. Each site is an O that was chosen at random, apart from its cell's others. \"HSE06, relaxed\" is no single point, but has each structure converged again in HSE06. At each charge DFT relaxed starting structures about the site. Where a first round of those gave a form of the wanted sort, with an even number of electrons, a learned potential proposed more. The lowest form of that sort was taken, which needn't be the lowest in the cell. Where hops were searched, it then settled, step by step, into any lower minimum that it reaches with its charge kept, either over less than 0.2 eV or, if that minimum is no hop away, by a way no higher than its lowest hop. The film wasn't annealed about it. At −2 the added O is an oxide ion like the rest, and is taken to be the one that is left over when all O are matched to the perfect film's sites by the least movement. At 0 two O are bonded, as a peroxide. The first starts lay within about 3.5 Å of the chosen O, and were followed wherever they relaxed to. The charge −1, which has one hole within 4.2 Å of the added O, was searched from their forms. A single hole counts as trapped if two atoms have at least 0.45 of its spin in r²SCAN, by Hirshfeld's moments. r²SCAN tends to spread a hole, and to distort the film too little about it. It may find none where a hybrid would, and the hybrids' single points may bind one too weakly. That, or a missed form, would make the correlation energy U too low. So a hole was also relaxed in HSE06 directly, with the metals pushed back from one O near the defect, and the spin set there. It began from r²SCAN's lowest minimum, or from the form with no hole, and r²SCAN's starts may include its result. In \"HSE06, relaxed\", levels and comparisons between sites take the lower of the two forms, unless that hole went over 4.2 Å away. Where it's over 0.1 eV the lower, those comparisons leave out the other methods' values that involve this charge, as a film's means always do. They leave out those values in every method where HSE06's hole didn't stay at the defect, and r²SCAN's lies over 0.2 eV above one that spread or went elsewhere. A formation energy has the Fermi level at the same method's conduction edge, counts O from ½O₂ at rest, and has Kumagai and Oba's correction for a charge's images. A level (q/q′) is the Fermi level at which those charges' lowest forms tie. Unless they say otherwise, levels are counted from the same method's conduction edge in the perfect cell, with its atoms at rest, so a positive one is in the band. The valence edge is that cell's highest filled level, and a level under it means that the holes would rather be in the band. Two charges' forms may lie at different places, and what is calculated from both then includes the energy of that move. A site that has no such form, as one that traps nothing, has no value. Two sites that lead to one form count once. The methods share their sites, so they can agree on a difference that is only the sites' scatter. At 30 sites of ten such defects in three compositions, r²SCAN's search was repeated with up to twice the starts and other random shakes. Of their 55 forms, 51 kept their energy within 0.05 eV. The other four differed by 0.3 to 0.5 eV (20 to 35% of r²SCAN's mean gap), two each way, so a search can miss a lower form. In cells four times as large, relaxed again in r²SCAN at the lower cutoff and with no new search, 55 formation energies moved by 0.13 eV, and 39 levels by 0.12 (root mean squares; both about 9% of that gap). Those of charged added O, of two holes and of two trapped electrons moved by up to 0.5. At the same structures, 16 r²SCAN levels differed in VASP by 0.04 eV, and 47 formation energies by 0.08 (root mean squares; 3 and 6% of that gap). From each method's conduction edge, 27 two-electron levels of added O, and of N, F or Cl in an O's place, lay on average 0.60 eV higher in r²SCAN than in the RPA with G₀W₀'s edge, and 0.42 higher in HSE06 (20 and 14% of G₀W₀'s gap). DD-PBE0's and HISS's differed from the RPA's by 2 and 4% of it (root mean squares). No energy or level of this defect in an amorphous film was compared with a measurement, so those and their trends with composition are unchecked. We found no sound measured energy of a peroxide of In, Ga or Zn. In crystals, the enthalpies of making Li₂O₂, SrO₂ and BaO₂ from their metals' oxides and O₂ were compared with measured ones, at 298 K and with r²SCAN's harmonic modes. HSE06's were too high by 0.29 eV for each added O (a root mean square; 49% of their size), which misses our bar of 0.2 eV, DD-PBE0's by 49%, HISS's by 41% and r²SCAN's by 27%. HSE06's changes between metals were off by 17% of the measured changes, within our bar of 50%. HSE06's gap of amorphous InGaZnO₄ is 21% under measured ones, and DD-PBE0's and HISS's are 8 to 9% over."], "members": [{"member": "In:Ga:Zn = 0:1:2, cooled at 30 K/ps", "note": "Over 14 of 14 sites, with a standard error of about 0.11. Hops were searched at 14 sites, which lets a form settle lower.", "HSE06, relaxed": -1.07}, {"member": "In:Ga:Zn = 1:3:6, cooled at 10 K/ps", "note": "Over 16 of 16 sites, with a standard error of about 0.08. Hops were searched at 16 sites, which lets a form settle lower.", "HSE06, relaxed": -0.84}, {"member": "In:Ga:Zn = 1:1:2, cooled at 30 K/ps", "note": "Over 16 of 16 sites, with a standard error of about 0.10. Hops were searched at 15 sites, which lets a form settle lower.", "HSE06, relaxed": -0.69}, {"member": "In:Ga:Zn = 2:1:2, cooled at 10 K/ps", "note": "Over 14 of 14 sites, with a standard error of about 0.08. Hops were searched at 14 sites, which lets a form settle lower.", "HSE06, relaxed": -0.37}, {"member": "In:Ga:Zn = 3:1:2, cooled at 10 K/ps", "note": "Over 14 of 14 sites, with a standard error of about 0.08. Hops were searched at 14 sites, which lets a form settle lower.", "HSE06, relaxed": -0.34}]}, {"quantity": "the mean over sites of the level (−1/−2) from the conduction edge, in eV", "methods_and_checks": ["Plane-wave PAW DFT in our DFT code, in periodic amorphous cells of about 72 metal atoms that a learned potential quenched and r²SCAN relaxed. r²SCAN found the structures, and the hybrids are single points there. DD-PBE0 has 1/ε∞ of exact exchange, and HISS is a double range-separated hybrid. Each site is an O that was chosen at random, apart from its cell's others. \"HSE06, relaxed\" is no single point, but has each structure converged again in HSE06. At each charge DFT relaxed starting structures about the site. Where a first round of those gave a form of the wanted sort, with an even number of electrons, a learned potential proposed more. The lowest form of that sort was taken, which needn't be the lowest in the cell. Where hops were searched, it then settled, step by step, into any lower minimum that it reaches with its charge kept, either over less than 0.2 eV or, if that minimum is no hop away, by a way no higher than its lowest hop. The film wasn't annealed about it. At −2 the added O is an oxide ion like the rest, and is taken to be the one that is left over when all O are matched to the perfect film's sites by the least movement. At 0 two O are bonded, as a peroxide. The first starts lay within about 3.5 Å of the chosen O, and were followed wherever they relaxed to. The charge −1, which has one hole within 4.2 Å of the added O, was searched from their forms. A single hole counts as trapped if two atoms have at least 0.45 of its spin in r²SCAN, by Hirshfeld's moments. r²SCAN tends to spread a hole, and to distort the film too little about it. It may find none where a hybrid would, and the hybrids' single points may bind one too weakly. That, or a missed form, would make the correlation energy U too low. So a hole was also relaxed in HSE06 directly, with the metals pushed back from one O near the defect, and the spin set there. It began from r²SCAN's lowest minimum, or from the form with no hole, and r²SCAN's starts may include its result. In \"HSE06, relaxed\", levels and comparisons between sites take the lower of the two forms, unless that hole went over 4.2 Å away. Where it's over 0.1 eV the lower, those comparisons leave out the other methods' values that involve this charge, as a film's means always do. They leave out those values in every method where HSE06's hole didn't stay at the defect, and r²SCAN's lies over 0.2 eV above one that spread or went elsewhere. A formation energy has the Fermi level at the same method's conduction edge, counts O from ½O₂ at rest, and has Kumagai and Oba's correction for a charge's images. A level (q/q′) is the Fermi level at which those charges' lowest forms tie. Unless they say otherwise, levels are counted from the same method's conduction edge in the perfect cell, with its atoms at rest, so a positive one is in the band. The valence edge is that cell's highest filled level, and a level under it means that the holes would rather be in the band. Two charges' forms may lie at different places, and what is calculated from both then includes the energy of that move. A site that has no such form, as one that traps nothing, has no value. Two sites that lead to one form count once. The methods share their sites, so they can agree on a difference that is only the sites' scatter. At 30 sites of ten such defects in three compositions, r²SCAN's search was repeated with up to twice the starts and other random shakes. Of their 55 forms, 51 kept their energy within 0.05 eV. The other four differed by 0.3 to 0.5 eV (20 to 35% of r²SCAN's mean gap), two each way, so a search can miss a lower form. In cells four times as large, relaxed again in r²SCAN at the lower cutoff and with no new search, 55 formation energies moved by 0.13 eV, and 39 levels by 0.12 (root mean squares; both about 9% of that gap). Those of charged added O, of two holes and of two trapped electrons moved by up to 0.5. At the same structures, 16 r²SCAN levels differed in VASP by 0.04 eV, and 47 formation energies by 0.08 (root mean squares; 3 and 6% of that gap). From each method's conduction edge, 27 two-electron levels of added O, and of N, F or Cl in an O's place, lay on average 0.60 eV higher in r²SCAN than in the RPA with G₀W₀'s edge, and 0.42 higher in HSE06 (20 and 14% of G₀W₀'s gap). DD-PBE0's and HISS's differed from the RPA's by 2 and 4% of it (root mean squares). No energy or level of this defect in an amorphous film was compared with a measurement, so those and their trends with composition are unchecked. We found no sound measured energy of a peroxide of In, Ga or Zn. In crystals, the enthalpies of making Li₂O₂, SrO₂ and BaO₂ from their metals' oxides and O₂ were compared with measured ones, at 298 K and with r²SCAN's harmonic modes. HSE06's were too high by 0.29 eV for each added O (a root mean square; 49% of their size), which misses our bar of 0.2 eV, DD-PBE0's by 49%, HISS's by 41% and r²SCAN's by 27%. HSE06's changes between metals were off by 17% of the measured changes, within our bar of 50%. HSE06's gap of amorphous InGaZnO₄ is 21% under measured ones, and DD-PBE0's and HISS's are 8 to 9% over."], "members": [{"member": "In:Ga:Zn = 0:1:2, cooled at 30 K/ps", "note": "Over 14 of 14 sites, with a standard error of about 0.06. Hops were searched at 14 sites, which lets a form settle lower.", "HSE06, relaxed": -1.72}, {"member": "In:Ga:Zn = 1:3:6, cooled at 10 K/ps", "note": "Over 16 of 16 sites, with a standard error of about 0.06. Hops were searched at 16 sites, which lets a form settle lower.", "HSE06, relaxed": -1.68}, {"member": "In:Ga:Zn = 1:1:2, cooled at 30 K/ps", "note": "Over 13 of 16 sites, with a standard error of about 0.07. Hops were searched at 15 sites, which lets a form settle lower.", "HSE06, relaxed": -1.49}, {"member": "In:Ga:Zn = 2:1:2, cooled at 10 K/ps", "note": "Over 13 of 14 sites, with a standard error of about 0.05. Hops were searched at 14 sites, which lets a form settle lower.", "HSE06, relaxed": -1.28}, {"member": "In:Ga:Zn = 3:1:2, cooled at 10 K/ps", "note": "Over 14 of 14 sites, with a standard error of about 0.07. Hops were searched at 14 sites, which lets a form settle lower.", "HSE06, relaxed": -1.21}]}, {"quantity": "the mean over sites of the level (0/−2) over the valence edge, in eV", "methods_and_checks": ["Plane-wave PAW DFT in our DFT code, in periodic amorphous cells of about 72 metal atoms that a learned potential quenched and r²SCAN relaxed. r²SCAN found the structures, and the hybrids are single points there. DD-PBE0 has 1/ε∞ of exact exchange, and HISS is a double range-separated hybrid. Each site is an O that was chosen at random, apart from its cell's others. \"HSE06, relaxed\" is no single point, but has each structure converged again in HSE06. At each charge DFT relaxed starting structures about the site. Where a first round of those gave a form of the wanted sort, with an even number of electrons, a learned potential proposed more. The lowest form of that sort was taken, which needn't be the lowest in the cell. Where hops were searched, it then settled, step by step, into any lower minimum that it reaches with its charge kept, either over less than 0.2 eV or, if that minimum is no hop away, by a way no higher than its lowest hop. The film wasn't annealed about it. At −2 the added O is an oxide ion like the rest, and is taken to be the one that is left over when all O are matched to the perfect film's sites by the least movement. At 0 two O are bonded, as a peroxide. The first starts lay within about 3.5 Å of the chosen O, and were followed wherever they relaxed to. The charge −1, which has one hole within 4.2 Å of the added O, was searched from their forms. A single hole counts as trapped if two atoms have at least 0.45 of its spin in r²SCAN, by Hirshfeld's moments. r²SCAN tends to spread a hole, and to distort the film too little about it. It may find none where a hybrid would, and the hybrids' single points may bind one too weakly. That, or a missed form, would make the correlation energy U too low. So a hole was also relaxed in HSE06 directly, with the metals pushed back from one O near the defect, and the spin set there. It began from r²SCAN's lowest minimum, or from the form with no hole, and r²SCAN's starts may include its result. In \"HSE06, relaxed\", levels and comparisons between sites take the lower of the two forms, unless that hole went over 4.2 Å away. Where it's over 0.1 eV the lower, those comparisons leave out the other methods' values that involve this charge, as a film's means always do. They leave out those values in every method where HSE06's hole didn't stay at the defect, and r²SCAN's lies over 0.2 eV above one that spread or went elsewhere. A formation energy has the Fermi level at the same method's conduction edge, counts O from ½O₂ at rest, and has Kumagai and Oba's correction for a charge's images. A level (q/q′) is the Fermi level at which those charges' lowest forms tie. Unless they say otherwise, levels are counted from the same method's conduction edge in the perfect cell, with its atoms at rest, so a positive one is in the band. The valence edge is that cell's highest filled level, and a level under it means that the holes would rather be in the band. Two charges' forms may lie at different places, and what is calculated from both then includes the energy of that move. A site that has no such form, as one that traps nothing, has no value. Two sites that lead to one form count once. The methods share their sites, so they can agree on a difference that is only the sites' scatter. At 30 sites of ten such defects in three compositions, r²SCAN's search was repeated with up to twice the starts and other random shakes. Of their 55 forms, 51 kept their energy within 0.05 eV. The other four differed by 0.3 to 0.5 eV (20 to 35% of r²SCAN's mean gap), two each way, so a search can miss a lower form. In cells four times as large, relaxed again in r²SCAN at the lower cutoff and with no new search, 55 formation energies moved by 0.13 eV, and 39 levels by 0.12 (root mean squares; both about 9% of that gap). Those of charged added O, of two holes and of two trapped electrons moved by up to 0.5. At the same structures, 16 r²SCAN levels differed in VASP by 0.04 eV, and 47 formation energies by 0.08 (root mean squares; 3 and 6% of that gap). From each method's conduction edge, 27 two-electron levels of added O, and of N, F or Cl in an O's place, lay on average 0.60 eV higher in r²SCAN than in the RPA with G₀W₀'s edge, and 0.42 higher in HSE06 (20 and 14% of G₀W₀'s gap). DD-PBE0's and HISS's differed from the RPA's by 2 and 4% of it (root mean squares). No energy or level of this defect in an amorphous film was compared with a measurement, so those and their trends with composition are unchecked. We found no sound measured energy of a peroxide of In, Ga or Zn. In crystals, the enthalpies of making Li₂O₂, SrO₂ and BaO₂ from their metals' oxides and O₂ were compared with measured ones, at 298 K and with r²SCAN's harmonic modes. HSE06's were too high by 0.29 eV for each added O (a root mean square; 49% of their size), which misses our bar of 0.2 eV, DD-PBE0's by 49%, HISS's by 41% and r²SCAN's by 27%. HSE06's changes between metals were off by 17% of the measured changes, within our bar of 50%. HSE06's gap of amorphous InGaZnO₄ is 21% under measured ones, and DD-PBE0's and HISS's are 8 to 9% over."], "members": [{"member": "In:Ga:Zn = 0:1:2, cooled at 30 K/ps", "note": "Over 14 of 14 sites, with a standard error of about 0.07. Hops were searched at 14 sites, which lets a form settle lower.", "r²SCAN": 0.38, "HSE06": 1.36, "DD-PBE0": 2.07, "HSE06, relaxed": 1.39}, {"member": "In:Ga:Zn = 1:3:6, cooled at 10 K/ps", "note": "Over 16 of 16 sites, with a standard error of about 0.06. Hops were searched at 16 sites, which lets a form settle lower.", "r²SCAN": 0.41, "HSE06": 1.39, "DD-PBE0": 2.01, "HSE06, relaxed": 1.41}, {"member": "In:Ga:Zn = 1:1:2, cooled at 30 K/ps", "note": "Over 15 of 16 sites, with a standard error of about 0.07. Hops were searched at 15 sites, which lets a form settle lower.", "r²SCAN": 0.44, "HSE06": 1.38, "DD-PBE0": 1.94, "HSE06, relaxed": 1.4}, {"member": "In:Ga:Zn = 2:1:2, cooled at 10 K/ps", "note": "Over 13 of 14 sites, with a standard error of about 0.06. Hops were searched at 14 sites, which lets a form settle lower.", "r²SCAN": 0.55, "HSE06": 1.51, "DD-PBE0": 1.98, "HSE06, relaxed": 1.52}, {"member": "In:Ga:Zn = 3:1:2, cooled at 10 K/ps", "note": "Over 14 of 14 sites, with a standard error of about 0.04. Hops were searched at 14 sites, which lets a form settle lower.", "r²SCAN": 0.5, "HSE06": 1.46, "DD-PBE0": 1.91, "HSE06, relaxed": 1.47}], "agreement": {"margin": 0.11, "all methods": {"on_each_member's_sign": {"agree": 5, "disagree": 0}, "on_each_pair's_order": {"agree": 0, "disagree": 1, "too_close_to_tell": 9}}, "HSE06 against r²SCAN": {"on_each_member's_sign": {"agree": 5, "disagree": 0}, "on_each_pair's_order": {"agree": 2, "disagree": 0, "too_close_to_tell": 8}, "mean_difference": 0.964, "mean_absolute_difference_as_percent_of_the_mean_size": 211.4, "mean_absolute_difference_in_changes_between_members_as_percent_of_their_mean_size": null}, "DD-PBE0 against r²SCAN": {"on_each_member's_sign": {"agree": 5, "disagree": 0}, "on_each_pair's_order": {"agree": 0, "disagree": 1, "too_close_to_tell": 9}, "mean_difference": 1.53, "mean_absolute_difference_as_percent_of_the_mean_size": 334.6, "mean_absolute_difference_in_changes_between_members_as_percent_of_their_mean_size": null}, "HSE06, relaxed against r²SCAN": {"on_each_member's_sign": {"agree": 5, "disagree": 0}, "on_each_pair's_order": {"agree": 1, "disagree": 0, "too_close_to_tell": 9}, "mean_difference": 0.982, "mean_absolute_difference_as_percent_of_the_mean_size": 215.4, "mean_absolute_difference_in_changes_between_members_as_percent_of_their_mean_size": null}}}, {"quantity": "the mean over sites of the level (0/−1) over the valence edge, in eV", "methods_and_checks": ["Plane-wave PAW DFT in our DFT code, in periodic amorphous cells of about 72 metal atoms that a learned potential quenched and r²SCAN relaxed. r²SCAN found the structures, and the hybrids are single points there. DD-PBE0 has 1/ε∞ of exact exchange, and HISS is a double range-separated hybrid. Each site is an O that was chosen at random, apart from its cell's others. \"HSE06, relaxed\" is no single point, but has each structure converged again in HSE06. At each charge DFT relaxed starting structures about the site. Where a first round of those gave a form of the wanted sort, with an even number of electrons, a learned potential proposed more. The lowest form of that sort was taken, which needn't be the lowest in the cell. Where hops were searched, it then settled, step by step, into any lower minimum that it reaches with its charge kept, either over less than 0.2 eV or, if that minimum is no hop away, by a way no higher than its lowest hop. The film wasn't annealed about it. At −2 the added O is an oxide ion like the rest, and is taken to be the one that is left over when all O are matched to the perfect film's sites by the least movement. At 0 two O are bonded, as a peroxide. The first starts lay within about 3.5 Å of the chosen O, and were followed wherever they relaxed to. The charge −1, which has one hole within 4.2 Å of the added O, was searched from their forms. A single hole counts as trapped if two atoms have at least 0.45 of its spin in r²SCAN, by Hirshfeld's moments. r²SCAN tends to spread a hole, and to distort the film too little about it. It may find none where a hybrid would, and the hybrids' single points may bind one too weakly. That, or a missed form, would make the correlation energy U too low. So a hole was also relaxed in HSE06 directly, with the metals pushed back from one O near the defect, and the spin set there. It began from r²SCAN's lowest minimum, or from the form with no hole, and r²SCAN's starts may include its result. In \"HSE06, relaxed\", levels and comparisons between sites take the lower of the two forms, unless that hole went over 4.2 Å away. Where it's over 0.1 eV the lower, those comparisons leave out the other methods' values that involve this charge, as a film's means always do. They leave out those values in every method where HSE06's hole didn't stay at the defect, and r²SCAN's lies over 0.2 eV above one that spread or went elsewhere. A formation energy has the Fermi level at the same method's conduction edge, counts O from ½O₂ at rest, and has Kumagai and Oba's correction for a charge's images. A level (q/q′) is the Fermi level at which those charges' lowest forms tie. Unless they say otherwise, levels are counted from the same method's conduction edge in the perfect cell, with its atoms at rest, so a positive one is in the band. The valence edge is that cell's highest filled level, and a level under it means that the holes would rather be in the band. Two charges' forms may lie at different places, and what is calculated from both then includes the energy of that move. A site that has no such form, as one that traps nothing, has no value. Two sites that lead to one form count once. The methods share their sites, so they can agree on a difference that is only the sites' scatter. At 30 sites of ten such defects in three compositions, r²SCAN's search was repeated with up to twice the starts and other random shakes. Of their 55 forms, 51 kept their energy within 0.05 eV. The other four differed by 0.3 to 0.5 eV (20 to 35% of r²SCAN's mean gap), two each way, so a search can miss a lower form. In cells four times as large, relaxed again in r²SCAN at the lower cutoff and with no new search, 55 formation energies moved by 0.13 eV, and 39 levels by 0.12 (root mean squares; both about 9% of that gap). Those of charged added O, of two holes and of two trapped electrons moved by up to 0.5. At the same structures, 16 r²SCAN levels differed in VASP by 0.04 eV, and 47 formation energies by 0.08 (root mean squares; 3 and 6% of that gap). From each method's conduction edge, 27 two-electron levels of added O, and of N, F or Cl in an O's place, lay on average 0.60 eV higher in r²SCAN than in the RPA with G₀W₀'s edge, and 0.42 higher in HSE06 (20 and 14% of G₀W₀'s gap). DD-PBE0's and HISS's differed from the RPA's by 2 and 4% of it (root mean squares). No energy or level of this defect in an amorphous film was compared with a measurement, so those and their trends with composition are unchecked. We found no sound measured energy of a peroxide of In, Ga or Zn. In crystals, the enthalpies of making Li₂O₂, SrO₂ and BaO₂ from their metals' oxides and O₂ were compared with measured ones, at 298 K and with r²SCAN's harmonic modes. HSE06's were too high by 0.29 eV for each added O (a root mean square; 49% of their size), which misses our bar of 0.2 eV, DD-PBE0's by 49%, HISS's by 41% and r²SCAN's by 27%. HSE06's changes between metals were off by 17% of the measured changes, within our bar of 50%. HSE06's gap of amorphous InGaZnO₄ is 21% under measured ones, and DD-PBE0's and HISS's are 8 to 9% over."], "members": [{"member": "In:Ga:Zn = 0:1:2, cooled at 30 K/ps", "note": "Over 14 of 14 sites, with a standard error of about 0.12. Hops were searched at 14 sites, which lets a form settle lower.", "HSE06, relaxed": 1.71}, {"member": "In:Ga:Zn = 1:3:6, cooled at 10 K/ps", "note": "Over 16 of 16 sites, with a standard error of about 0.08. Hops were searched at 16 sites, which lets a form settle lower.", "HSE06, relaxed": 1.83}, {"member": "In:Ga:Zn = 1:1:2, cooled at 30 K/ps", "note": "Over 16 of 16 sites, with a standard error of about 0.11. Hops were searched at 15 sites, which lets a form settle lower.", "HSE06, relaxed": 1.83}, {"member": "In:Ga:Zn = 2:1:2, cooled at 10 K/ps", "note": "Over 14 of 14 sites, with a standard error of about 0.08. Hops were searched at 14 sites, which lets a form settle lower.", "HSE06, relaxed": 2.0}, {"member": "In:Ga:Zn = 3:1:2, cooled at 10 K/ps", "note": "Over 14 of 14 sites, with a standard error of about 0.08. Hops were searched at 14 sites, which lets a form settle lower.", "HSE06, relaxed": 1.9}]}, {"quantity": "the mean over sites of the level (−1/−2) over the valence edge, in eV", "methods_and_checks": ["Plane-wave PAW DFT in our DFT code, in periodic amorphous cells of about 72 metal atoms that a learned potential quenched and r²SCAN relaxed. r²SCAN found the structures, and the hybrids are single points there. DD-PBE0 has 1/ε∞ of exact exchange, and HISS is a double range-separated hybrid. Each site is an O that was chosen at random, apart from its cell's others. \"HSE06, relaxed\" is no single point, but has each structure converged again in HSE06. At each charge DFT relaxed starting structures about the site. Where a first round of those gave a form of the wanted sort, with an even number of electrons, a learned potential proposed more. The lowest form of that sort was taken, which needn't be the lowest in the cell. Where hops were searched, it then settled, step by step, into any lower minimum that it reaches with its charge kept, either over less than 0.2 eV or, if that minimum is no hop away, by a way no higher than its lowest hop. The film wasn't annealed about it. At −2 the added O is an oxide ion like the rest, and is taken to be the one that is left over when all O are matched to the perfect film's sites by the least movement. At 0 two O are bonded, as a peroxide. The first starts lay within about 3.5 Å of the chosen O, and were followed wherever they relaxed to. The charge −1, which has one hole within 4.2 Å of the added O, was searched from their forms. A single hole counts as trapped if two atoms have at least 0.45 of its spin in r²SCAN, by Hirshfeld's moments. r²SCAN tends to spread a hole, and to distort the film too little about it. It may find none where a hybrid would, and the hybrids' single points may bind one too weakly. That, or a missed form, would make the correlation energy U too low. So a hole was also relaxed in HSE06 directly, with the metals pushed back from one O near the defect, and the spin set there. It began from r²SCAN's lowest minimum, or from the form with no hole, and r²SCAN's starts may include its result. In \"HSE06, relaxed\", levels and comparisons between sites take the lower of the two forms, unless that hole went over 4.2 Å away. Where it's over 0.1 eV the lower, those comparisons leave out the other methods' values that involve this charge, as a film's means always do. They leave out those values in every method where HSE06's hole didn't stay at the defect, and r²SCAN's lies over 0.2 eV above one that spread or went elsewhere. A formation energy has the Fermi level at the same method's conduction edge, counts O from ½O₂ at rest, and has Kumagai and Oba's correction for a charge's images. A level (q/q′) is the Fermi level at which those charges' lowest forms tie. Unless they say otherwise, levels are counted from the same method's conduction edge in the perfect cell, with its atoms at rest, so a positive one is in the band. The valence edge is that cell's highest filled level, and a level under it means that the holes would rather be in the band. Two charges' forms may lie at different places, and what is calculated from both then includes the energy of that move. A site that has no such form, as one that traps nothing, has no value. Two sites that lead to one form count once. The methods share their sites, so they can agree on a difference that is only the sites' scatter. At 30 sites of ten such defects in three compositions, r²SCAN's search was repeated with up to twice the starts and other random shakes. Of their 55 forms, 51 kept their energy within 0.05 eV. The other four differed by 0.3 to 0.5 eV (20 to 35% of r²SCAN's mean gap), two each way, so a search can miss a lower form. In cells four times as large, relaxed again in r²SCAN at the lower cutoff and with no new search, 55 formation energies moved by 0.13 eV, and 39 levels by 0.12 (root mean squares; both about 9% of that gap). Those of charged added O, of two holes and of two trapped electrons moved by up to 0.5. At the same structures, 16 r²SCAN levels differed in VASP by 0.04 eV, and 47 formation energies by 0.08 (root mean squares; 3 and 6% of that gap). From each method's conduction edge, 27 two-electron levels of added O, and of N, F or Cl in an O's place, lay on average 0.60 eV higher in r²SCAN than in the RPA with G₀W₀'s edge, and 0.42 higher in HSE06 (20 and 14% of G₀W₀'s gap). DD-PBE0's and HISS's differed from the RPA's by 2 and 4% of it (root mean squares). No energy or level of this defect in an amorphous film was compared with a measurement, so those and their trends with composition are unchecked. We found no sound measured energy of a peroxide of In, Ga or Zn. In crystals, the enthalpies of making Li₂O₂, SrO₂ and BaO₂ from their metals' oxides and O₂ were compared with measured ones, at 298 K and with r²SCAN's harmonic modes. HSE06's were too high by 0.29 eV for each added O (a root mean square; 49% of their size), which misses our bar of 0.2 eV, DD-PBE0's by 49%, HISS's by 41% and r²SCAN's by 27%. HSE06's changes between metals were off by 17% of the measured changes, within our bar of 50%. HSE06's gap of amorphous InGaZnO₄ is 21% under measured ones, and DD-PBE0's and HISS's are 8 to 9% over."], "members": [{"member": "In:Ga:Zn = 0:1:2, cooled at 30 K/ps", "note": "Over 14 of 14 sites, with a standard error of about 0.06. Hops were searched at 14 sites, which lets a form settle lower.", "HSE06, relaxed": 1.06}, {"member": "In:Ga:Zn = 1:3:6, cooled at 10 K/ps", "note": "Over 16 of 16 sites, with a standard error of about 0.08. Hops were searched at 16 sites, which lets a form settle lower.", "HSE06, relaxed": 0.99}, {"member": "In:Ga:Zn = 1:1:2, cooled at 30 K/ps", "note": "Over 13 of 16 sites, with a standard error of about 0.07. Hops were searched at 15 sites, which lets a form settle lower.", "HSE06, relaxed": 1.03}, {"member": "In:Ga:Zn = 2:1:2, cooled at 10 K/ps", "note": "Over 13 of 14 sites, with a standard error of about 0.06. Hops were searched at 14 sites, which lets a form settle lower.", "HSE06, relaxed": 1.08}, {"member": "In:Ga:Zn = 3:1:2, cooled at 10 K/ps", "note": "Over 14 of 14 sites, with a standard error of about 0.07. Hops were searched at 14 sites, which lets a form settle lower.", "HSE06, relaxed": 1.04}]}, {"quantity": "the mean over sites of the correlation energy U, which is the second electron's level less the first's, in eV", "methods_and_checks": ["Plane-wave PAW DFT in our DFT code, in periodic amorphous cells of about 72 metal atoms that a learned potential quenched and r²SCAN relaxed. r²SCAN found the structures, and the hybrids are single points there. DD-PBE0 has 1/ε∞ of exact exchange, and HISS is a double range-separated hybrid. Each site is an O that was chosen at random, apart from its cell's others. \"HSE06, relaxed\" is no single point, but has each structure converged again in HSE06. At each charge DFT relaxed starting structures about the site. Where a first round of those gave a form of the wanted sort, with an even number of electrons, a learned potential proposed more. The lowest form of that sort was taken, which needn't be the lowest in the cell. Where hops were searched, it then settled, step by step, into any lower minimum that it reaches with its charge kept, either over less than 0.2 eV or, if that minimum is no hop away, by a way no higher than its lowest hop. The film wasn't annealed about it. At −2 the added O is an oxide ion like the rest, and is taken to be the one that is left over when all O are matched to the perfect film's sites by the least movement. At 0 two O are bonded, as a peroxide. The first starts lay within about 3.5 Å of the chosen O, and were followed wherever they relaxed to. The charge −1, which has one hole within 4.2 Å of the added O, was searched from their forms. A single hole counts as trapped if two atoms have at least 0.45 of its spin in r²SCAN, by Hirshfeld's moments. r²SCAN tends to spread a hole, and to distort the film too little about it. It may find none where a hybrid would, and the hybrids' single points may bind one too weakly. That, or a missed form, would make the correlation energy U too low. So a hole was also relaxed in HSE06 directly, with the metals pushed back from one O near the defect, and the spin set there. It began from r²SCAN's lowest minimum, or from the form with no hole, and r²SCAN's starts may include its result. In \"HSE06, relaxed\", levels and comparisons between sites take the lower of the two forms, unless that hole went over 4.2 Å away. Where it's over 0.1 eV the lower, those comparisons leave out the other methods' values that involve this charge, as a film's means always do. They leave out those values in every method where HSE06's hole didn't stay at the defect, and r²SCAN's lies over 0.2 eV above one that spread or went elsewhere. A formation energy has the Fermi level at the same method's conduction edge, counts O from ½O₂ at rest, and has Kumagai and Oba's correction for a charge's images. A level (q/q′) is the Fermi level at which those charges' lowest forms tie. Unless they say otherwise, levels are counted from the same method's conduction edge in the perfect cell, with its atoms at rest, so a positive one is in the band. The valence edge is that cell's highest filled level, and a level under it means that the holes would rather be in the band. Two charges' forms may lie at different places, and what is calculated from both then includes the energy of that move. A site that has no such form, as one that traps nothing, has no value. Two sites that lead to one form count once. The methods share their sites, so they can agree on a difference that is only the sites' scatter. At 30 sites of ten such defects in three compositions, r²SCAN's search was repeated with up to twice the starts and other random shakes. Of their 55 forms, 51 kept their energy within 0.05 eV. The other four differed by 0.3 to 0.5 eV (20 to 35% of r²SCAN's mean gap), two each way, so a search can miss a lower form. In cells four times as large, relaxed again in r²SCAN at the lower cutoff and with no new search, 55 formation energies moved by 0.13 eV, and 39 levels by 0.12 (root mean squares; both about 9% of that gap). Those of charged added O, of two holes and of two trapped electrons moved by up to 0.5. At the same structures, 16 r²SCAN levels differed in VASP by 0.04 eV, and 47 formation energies by 0.08 (root mean squares; 3 and 6% of that gap). From each method's conduction edge, 27 two-electron levels of added O, and of N, F or Cl in an O's place, lay on average 0.60 eV higher in r²SCAN than in the RPA with G₀W₀'s edge, and 0.42 higher in HSE06 (20 and 14% of G₀W₀'s gap). DD-PBE0's and HISS's differed from the RPA's by 2 and 4% of it (root mean squares). No energy or level of this defect in an amorphous film was compared with a measurement, so those and their trends with composition are unchecked. We found no sound measured energy of a peroxide of In, Ga or Zn. In crystals, the enthalpies of making Li₂O₂, SrO₂ and BaO₂ from their metals' oxides and O₂ were compared with measured ones, at 298 K and with r²SCAN's harmonic modes. HSE06's were too high by 0.29 eV for each added O (a root mean square; 49% of their size), which misses our bar of 0.2 eV, DD-PBE0's by 49%, HISS's by 41% and r²SCAN's by 27%. HSE06's changes between metals were off by 17% of the measured changes, within our bar of 50%. HSE06's gap of amorphous InGaZnO₄ is 21% under measured ones, and DD-PBE0's and HISS's are 8 to 9% over."], "members": [{"member": "In:Ga:Zn = 0:1:2, cooled at 30 K/ps", "note": "Over 14 of 14 sites, with a standard error of about 0.12. Hops were searched at 14 sites, which lets a form settle lower.", "HSE06, relaxed": -0.65}, {"member": "In:Ga:Zn = 1:3:6, cooled at 10 K/ps", "note": "Over 16 of 16 sites, with a standard error of about 0.12. Hops were searched at 16 sites, which lets a form settle lower.", "HSE06, relaxed": -0.84}, {"member": "In:Ga:Zn = 1:1:2, cooled at 30 K/ps", "note": "Over 15 of 16 sites, with a standard error of about 0.09. Hops were searched at 15 sites, which lets a form settle lower.", "HSE06, relaxed": -0.75}, {"member": "In:Ga:Zn = 2:1:2, cooled at 10 K/ps", "note": "Over 13 of 14 sites, with a standard error of about 0.07. Hops were searched at 14 sites, which lets a form settle lower.", "HSE06, relaxed": -0.88}, {"member": "In:Ga:Zn = 3:1:2, cooled at 10 K/ps", "note": "Over 14 of 14 sites, with a standard error of about 0.13. Hops were searched at 14 sites, which lets a form settle lower.", "HSE06, relaxed": -0.87}]}, {"quantity": "the mean over sites of the formation energy at charge 0, in eV", "methods_and_checks": ["Plane-wave PAW DFT in our DFT code, in periodic amorphous cells of about 72 metal atoms that a learned potential quenched and r²SCAN relaxed. r²SCAN found the structures, and the hybrids are single points there. DD-PBE0 has 1/ε∞ of exact exchange, and HISS is a double range-separated hybrid. Each site is an O that was chosen at random, apart from its cell's others. \"HSE06, relaxed\" is no single point, but has each structure converged again in HSE06. At each charge DFT relaxed starting structures about the site. Where a first round of those gave a form of the wanted sort, with an even number of electrons, a learned potential proposed more. The lowest form of that sort was taken, which needn't be the lowest in the cell. Where hops were searched, it then settled, step by step, into any lower minimum that it reaches with its charge kept, either over less than 0.2 eV or, if that minimum is no hop away, by a way no higher than its lowest hop. The film wasn't annealed about it. At −2 the added O is an oxide ion like the rest, and is taken to be the one that is left over when all O are matched to the perfect film's sites by the least movement. At 0 two O are bonded, as a peroxide. The first starts lay within about 3.5 Å of the chosen O, and were followed wherever they relaxed to. The charge −1, which has one hole within 4.2 Å of the added O, was searched from their forms. A single hole counts as trapped if two atoms have at least 0.45 of its spin in r²SCAN, by Hirshfeld's moments. r²SCAN tends to spread a hole, and to distort the film too little about it. It may find none where a hybrid would, and the hybrids' single points may bind one too weakly. That, or a missed form, would make the correlation energy U too low. So a hole was also relaxed in HSE06 directly, with the metals pushed back from one O near the defect, and the spin set there. It began from r²SCAN's lowest minimum, or from the form with no hole, and r²SCAN's starts may include its result. In \"HSE06, relaxed\", levels and comparisons between sites take the lower of the two forms, unless that hole went over 4.2 Å away. Where it's over 0.1 eV the lower, those comparisons leave out the other methods' values that involve this charge, as a film's means always do. They leave out those values in every method where HSE06's hole didn't stay at the defect, and r²SCAN's lies over 0.2 eV above one that spread or went elsewhere. A formation energy has the Fermi level at the same method's conduction edge, counts O from ½O₂ at rest, and has Kumagai and Oba's correction for a charge's images. A level (q/q′) is the Fermi level at which those charges' lowest forms tie. Unless they say otherwise, levels are counted from the same method's conduction edge in the perfect cell, with its atoms at rest, so a positive one is in the band. The valence edge is that cell's highest filled level, and a level under it means that the holes would rather be in the band. Two charges' forms may lie at different places, and what is calculated from both then includes the energy of that move. A site that has no such form, as one that traps nothing, has no value. Two sites that lead to one form count once. The methods share their sites, so they can agree on a difference that is only the sites' scatter. At 30 sites of ten such defects in three compositions, r²SCAN's search was repeated with up to twice the starts and other random shakes. Of their 55 forms, 51 kept their energy within 0.05 eV. The other four differed by 0.3 to 0.5 eV (20 to 35% of r²SCAN's mean gap), two each way, so a search can miss a lower form. In cells four times as large, relaxed again in r²SCAN at the lower cutoff and with no new search, 55 formation energies moved by 0.13 eV, and 39 levels by 0.12 (root mean squares; both about 9% of that gap). Those of charged added O, of two holes and of two trapped electrons moved by up to 0.5. At the same structures, 16 r²SCAN levels differed in VASP by 0.04 eV, and 47 formation energies by 0.08 (root mean squares; 3 and 6% of that gap). From each method's conduction edge, 27 two-electron levels of added O, and of N, F or Cl in an O's place, lay on average 0.60 eV higher in r²SCAN than in the RPA with G₀W₀'s edge, and 0.42 higher in HSE06 (20 and 14% of G₀W₀'s gap). DD-PBE0's and HISS's differed from the RPA's by 2 and 4% of it (root mean squares). No energy or level of this defect in an amorphous film was compared with a measurement, so those and their trends with composition are unchecked. We found no sound measured energy of a peroxide of In, Ga or Zn. In crystals, the enthalpies of making Li₂O₂, SrO₂ and BaO₂ from their metals' oxides and O₂ were compared with measured ones, at 298 K and with r²SCAN's harmonic modes. HSE06's were too high by 0.29 eV for each added O (a root mean square; 49% of their size), which misses our bar of 0.2 eV, DD-PBE0's by 49%, HISS's by 41% and r²SCAN's by 27%. HSE06's changes between metals were off by 17% of the measured changes, within our bar of 50%. HSE06's gap of amorphous InGaZnO₄ is 21% under measured ones, and DD-PBE0's and HISS's are 8 to 9% over."], "members": [{"member": "In:Ga:Zn = 0:1:2, cooled at 30 K/ps", "note": "Over 14 of 14 sites, with a standard error of about 0.07. Hops were searched at 14 sites, which lets a form settle lower.", "r²SCAN": 0.61, "HSE06": 0.77, "DD-PBE0": 0.76, "HSE06, relaxed": 0.76}, {"member": "In:Ga:Zn = 1:3:6, cooled at 10 K/ps", "note": "Over 16 of 16 sites, with a standard error of about 0.06. Hops were searched at 16 sites, which lets a form settle lower.", "r²SCAN": 0.76, "HSE06": 0.94, "DD-PBE0": 0.93, "HSE06, relaxed": 0.93}, {"member": "In:Ga:Zn = 1:1:2, cooled at 30 K/ps", "note": "Over 15 of 16 sites, with a standard error of about 0.05. Hops were searched at 15 sites, which lets a form settle lower.", "r²SCAN": 0.74, "HSE06": 0.94, "DD-PBE0": 0.93, "HSE06, relaxed": 0.93}, {"member": "In:Ga:Zn = 2:1:2, cooled at 10 K/ps", "note": "Over 14 of 14 sites, with a standard error of about 0.06. Hops were searched at 14 sites, which lets a form settle lower.", "r²SCAN": 0.72, "HSE06": 0.89, "DD-PBE0": 0.88, "HSE06, relaxed": 0.88}, {"member": "In:Ga:Zn = 3:1:2, cooled at 10 K/ps", "note": "Over 14 of 14 sites, with a standard error of about 0.07. Hops were searched at 14 sites, which lets a form settle lower.", "r²SCAN": 0.74, "HSE06": 0.91, "DD-PBE0": 0.9, "HSE06, relaxed": 0.91}], "agreement": {"margin": 0.1, "all methods": {"on_each_member's_sign": {"agree": 5, "disagree": 0}, "on_each_pair's_order": {"agree": 3, "disagree": 0, "too_close_to_tell": 7}}, "HSE06 against r²SCAN": {"on_each_member's_sign": {"agree": 5, "disagree": 0}, "on_each_pair's_order": {"agree": 4, "disagree": 0, "too_close_to_tell": 6}, "mean_difference": 0.176, "mean_absolute_difference_as_percent_of_the_mean_size": 24.6, "mean_absolute_difference_in_changes_between_members_as_percent_of_their_mean_size": null}, "DD-PBE0 against r²SCAN": {"on_each_member's_sign": {"agree": 5, "disagree": 0}, "on_each_pair's_order": {"agree": 4, "disagree": 0, "too_close_to_tell": 6}, "mean_difference": 0.166, "mean_absolute_difference_as_percent_of_the_mean_size": 23.2, "mean_absolute_difference_in_changes_between_members_as_percent_of_their_mean_size": null}, "HSE06, relaxed against r²SCAN": {"on_each_member's_sign": {"agree": 5, "disagree": 0}, "on_each_pair's_order": {"agree": 4, "disagree": 0, "too_close_to_tell": 6}, "mean_difference": 0.168, "mean_absolute_difference_as_percent_of_the_mean_size": 23.5, "mean_absolute_difference_in_changes_between_members_as_percent_of_their_mean_size": null}}}, {"quantity": "the mean over sites of the formation energy at charge −1, in eV", "methods_and_checks": ["Plane-wave PAW DFT in our DFT code, in periodic amorphous cells of about 72 metal atoms that a learned potential quenched and r²SCAN relaxed. r²SCAN found the structures, and the hybrids are single points there. DD-PBE0 has 1/ε∞ of exact exchange, and HISS is a double range-separated hybrid. Each site is an O that was chosen at random, apart from its cell's others. \"HSE06, relaxed\" is no single point, but has each structure converged again in HSE06. At each charge DFT relaxed starting structures about the site. Where a first round of those gave a form of the wanted sort, with an even number of electrons, a learned potential proposed more. The lowest form of that sort was taken, which needn't be the lowest in the cell. Where hops were searched, it then settled, step by step, into any lower minimum that it reaches with its charge kept, either over less than 0.2 eV or, if that minimum is no hop away, by a way no higher than its lowest hop. The film wasn't annealed about it. At −2 the added O is an oxide ion like the rest, and is taken to be the one that is left over when all O are matched to the perfect film's sites by the least movement. At 0 two O are bonded, as a peroxide. The first starts lay within about 3.5 Å of the chosen O, and were followed wherever they relaxed to. The charge −1, which has one hole within 4.2 Å of the added O, was searched from their forms. A single hole counts as trapped if two atoms have at least 0.45 of its spin in r²SCAN, by Hirshfeld's moments. r²SCAN tends to spread a hole, and to distort the film too little about it. It may find none where a hybrid would, and the hybrids' single points may bind one too weakly. That, or a missed form, would make the correlation energy U too low. So a hole was also relaxed in HSE06 directly, with the metals pushed back from one O near the defect, and the spin set there. It began from r²SCAN's lowest minimum, or from the form with no hole, and r²SCAN's starts may include its result. In \"HSE06, relaxed\", levels and comparisons between sites take the lower of the two forms, unless that hole went over 4.2 Å away. Where it's over 0.1 eV the lower, those comparisons leave out the other methods' values that involve this charge, as a film's means always do. They leave out those values in every method where HSE06's hole didn't stay at the defect, and r²SCAN's lies over 0.2 eV above one that spread or went elsewhere. A formation energy has the Fermi level at the same method's conduction edge, counts O from ½O₂ at rest, and has Kumagai and Oba's correction for a charge's images. A level (q/q′) is the Fermi level at which those charges' lowest forms tie. Unless they say otherwise, levels are counted from the same method's conduction edge in the perfect cell, with its atoms at rest, so a positive one is in the band. The valence edge is that cell's highest filled level, and a level under it means that the holes would rather be in the band. Two charges' forms may lie at different places, and what is calculated from both then includes the energy of that move. A site that has no such form, as one that traps nothing, has no value. Two sites that lead to one form count once. The methods share their sites, so they can agree on a difference that is only the sites' scatter. At 30 sites of ten such defects in three compositions, r²SCAN's search was repeated with up to twice the starts and other random shakes. Of their 55 forms, 51 kept their energy within 0.05 eV. The other four differed by 0.3 to 0.5 eV (20 to 35% of r²SCAN's mean gap), two each way, so a search can miss a lower form. In cells four times as large, relaxed again in r²SCAN at the lower cutoff and with no new search, 55 formation energies moved by 0.13 eV, and 39 levels by 0.12 (root mean squares; both about 9% of that gap). Those of charged added O, of two holes and of two trapped electrons moved by up to 0.5. At the same structures, 16 r²SCAN levels differed in VASP by 0.04 eV, and 47 formation energies by 0.08 (root mean squares; 3 and 6% of that gap). From each method's conduction edge, 27 two-electron levels of added O, and of N, F or Cl in an O's place, lay on average 0.60 eV higher in r²SCAN than in the RPA with G₀W₀'s edge, and 0.42 higher in HSE06 (20 and 14% of G₀W₀'s gap). DD-PBE0's and HISS's differed from the RPA's by 2 and 4% of it (root mean squares). No energy or level of this defect in an amorphous film was compared with a measurement, so those and their trends with composition are unchecked. We found no sound measured energy of a peroxide of In, Ga or Zn. In crystals, the enthalpies of making Li₂O₂, SrO₂ and BaO₂ from their metals' oxides and O₂ were compared with measured ones, at 298 K and with r²SCAN's harmonic modes. HSE06's were too high by 0.29 eV for each added O (a root mean square; 49% of their size), which misses our bar of 0.2 eV, DD-PBE0's by 49%, HISS's by 41% and r²SCAN's by 27%. HSE06's changes between metals were off by 17% of the measured changes, within our bar of 50%. HSE06's gap of amorphous InGaZnO₄ is 21% under measured ones, and DD-PBE0's and HISS's are 8 to 9% over."], "members": [{"member": "In:Ga:Zn = 0:1:2, cooled at 30 K/ps", "note": "Over 13 of 14 sites, with a standard error of about 0.09. Hops were searched at 14 sites, which lets a form settle lower.", "HSE06, relaxed": -0.28}, {"member": "In:Ga:Zn = 1:3:6, cooled at 10 K/ps", "note": "Over 16 of 16 sites, with a standard error of about 0.07. Hops were searched at 16 sites, which lets a form settle lower.", "HSE06, relaxed": 0.1}, {"member": "In:Ga:Zn = 1:1:2, cooled at 30 K/ps", "note": "Over 14 of 16 sites, with a standard error of about 0.09. Hops were searched at 15 sites, which lets a form settle lower.", "HSE06, relaxed": 0.3}, {"member": "In:Ga:Zn = 2:1:2, cooled at 10 K/ps", "note": "Over 14 of 14 sites, with a standard error of about 0.04. Hops were searched at 14 sites, which lets a form settle lower.", "HSE06, relaxed": 0.52}, {"member": "In:Ga:Zn = 3:1:2, cooled at 10 K/ps", "note": "Over 14 of 14 sites, with a standard error of about 0.06. Hops were searched at 14 sites, which lets a form settle lower.", "HSE06, relaxed": 0.57}]}, {"quantity": "the mean over sites of the formation energy at charge −2, in eV", "methods_and_checks": ["Plane-wave PAW DFT in our DFT code, in periodic amorphous cells of about 72 metal atoms that a learned potential quenched and r²SCAN relaxed. r²SCAN found the structures, and the hybrids are single points there. DD-PBE0 has 1/ε∞ of exact exchange, and HISS is a double range-separated hybrid. Each site is an O that was chosen at random, apart from its cell's others. \"HSE06, relaxed\" is no single point, but has each structure converged again in HSE06. At each charge DFT relaxed starting structures about the site. Where a first round of those gave a form of the wanted sort, with an even number of electrons, a learned potential proposed more. The lowest form of that sort was taken, which needn't be the lowest in the cell. Where hops were searched, it then settled, step by step, into any lower minimum that it reaches with its charge kept, either over less than 0.2 eV or, if that minimum is no hop away, by a way no higher than its lowest hop. The film wasn't annealed about it. At −2 the added O is an oxide ion like the rest, and is taken to be the one that is left over when all O are matched to the perfect film's sites by the least movement. At 0 two O are bonded, as a peroxide. The first starts lay within about 3.5 Å of the chosen O, and were followed wherever they relaxed to. The charge −1, which has one hole within 4.2 Å of the added O, was searched from their forms. A single hole counts as trapped if two atoms have at least 0.45 of its spin in r²SCAN, by Hirshfeld's moments. r²SCAN tends to spread a hole, and to distort the film too little about it. It may find none where a hybrid would, and the hybrids' single points may bind one too weakly. That, or a missed form, would make the correlation energy U too low. So a hole was also relaxed in HSE06 directly, with the metals pushed back from one O near the defect, and the spin set there. It began from r²SCAN's lowest minimum, or from the form with no hole, and r²SCAN's starts may include its result. In \"HSE06, relaxed\", levels and comparisons between sites take the lower of the two forms, unless that hole went over 4.2 Å away. Where it's over 0.1 eV the lower, those comparisons leave out the other methods' values that involve this charge, as a film's means always do. They leave out those values in every method where HSE06's hole didn't stay at the defect, and r²SCAN's lies over 0.2 eV above one that spread or went elsewhere. A formation energy has the Fermi level at the same method's conduction edge, counts O from ½O₂ at rest, and has Kumagai and Oba's correction for a charge's images. A level (q/q′) is the Fermi level at which those charges' lowest forms tie. Unless they say otherwise, levels are counted from the same method's conduction edge in the perfect cell, with its atoms at rest, so a positive one is in the band. The valence edge is that cell's highest filled level, and a level under it means that the holes would rather be in the band. Two charges' forms may lie at different places, and what is calculated from both then includes the energy of that move. A site that has no such form, as one that traps nothing, has no value. Two sites that lead to one form count once. The methods share their sites, so they can agree on a difference that is only the sites' scatter. At 30 sites of ten such defects in three compositions, r²SCAN's search was repeated with up to twice the starts and other random shakes. Of their 55 forms, 51 kept their energy within 0.05 eV. The other four differed by 0.3 to 0.5 eV (20 to 35% of r²SCAN's mean gap), two each way, so a search can miss a lower form. In cells four times as large, relaxed again in r²SCAN at the lower cutoff and with no new search, 55 formation energies moved by 0.13 eV, and 39 levels by 0.12 (root mean squares; both about 9% of that gap). Those of charged added O, of two holes and of two trapped electrons moved by up to 0.5. At the same structures, 16 r²SCAN levels differed in VASP by 0.04 eV, and 47 formation energies by 0.08 (root mean squares; 3 and 6% of that gap). From each method's conduction edge, 27 two-electron levels of added O, and of N, F or Cl in an O's place, lay on average 0.60 eV higher in r²SCAN than in the RPA with G₀W₀'s edge, and 0.42 higher in HSE06 (20 and 14% of G₀W₀'s gap). DD-PBE0's and HISS's differed from the RPA's by 2 and 4% of it (root mean squares). No energy or level of this defect in an amorphous film was compared with a measurement, so those and their trends with composition are unchecked. We found no sound measured energy of a peroxide of In, Ga or Zn. In crystals, the enthalpies of making Li₂O₂, SrO₂ and BaO₂ from their metals' oxides and O₂ were compared with measured ones, at 298 K and with r²SCAN's harmonic modes. HSE06's were too high by 0.29 eV for each added O (a root mean square; 49% of their size), which misses our bar of 0.2 eV, DD-PBE0's by 49%, HISS's by 41% and r²SCAN's by 27%. HSE06's changes between metals were off by 17% of the measured changes, within our bar of 50%. HSE06's gap of amorphous InGaZnO₄ is 21% under measured ones, and DD-PBE0's and HISS's are 8 to 9% over."], "members": [{"member": "In:Ga:Zn = 0:1:2, cooled at 30 K/ps", "note": "Over 14 of 14 sites, with a standard error of about 0.10. Hops were searched at 14 sites, which lets a form settle lower.", "r²SCAN": -1.69, "HSE06": -1.99, "DD-PBE0": -3.03, "HSE06, relaxed": -2.02}, {"member": "In:Ga:Zn = 1:3:6, cooled at 10 K/ps", "note": "Over 15 of 16 sites, with a standard error of about 0.09. Hops were searched at 16 sites, which lets a form settle lower.", "r²SCAN": -1.29, "HSE06": -1.52, "DD-PBE0": -2.45, "HSE06, relaxed": -1.57}, {"member": "In:Ga:Zn = 1:1:2, cooled at 30 K/ps", "note": "Over 13 of 16 sites, with a standard error of about 0.13. Hops were searched at 15 sites, which lets a form settle lower.", "r²SCAN": -1.0, "HSE06": -1.18, "DD-PBE0": -2.03, "HSE06, relaxed": -1.24}, {"member": "In:Ga:Zn = 2:1:2, cooled at 10 K/ps", "note": "Over 13 of 14 sites, with a standard error of about 0.08. Hops were searched at 14 sites, which lets a form settle lower.", "r²SCAN": -0.56, "HSE06": -0.68, "DD-PBE0": -1.42, "HSE06, relaxed": -0.76}, {"member": "In:Ga:Zn = 3:1:2, cooled at 10 K/ps", "note": "Over 13 of 14 sites, with a standard error of about 0.08. Hops were searched at 14 sites, which lets a form settle lower.", "r²SCAN": -0.48, "HSE06": -0.55, "DD-PBE0": -1.25, "HSE06, relaxed": -0.63}], "agreement": {"margin": 0.18, "all methods": {"on_each_member's_sign": {"agree": 5, "disagree": 0}, "on_each_pair's_order": {"agree": 9, "disagree": 0, "too_close_to_tell": 1}}, "HSE06 against r²SCAN": {"on_each_member's_sign": {"agree": 5, "disagree": 0}, "on_each_pair's_order": {"agree": 9, "disagree": 0, "too_close_to_tell": 1}, "mean_difference": -0.18, "mean_absolute_difference_as_percent_of_the_mean_size": 17.9, "mean_absolute_difference_in_changes_between_members_as_percent_of_their_mean_size": 18.1}, "DD-PBE0 against r²SCAN": {"on_each_member's_sign": {"agree": 5, "disagree": 0}, "on_each_pair's_order": {"agree": 9, "disagree": 0, "too_close_to_tell": 1}, "mean_difference": -1.03, "mean_absolute_difference_as_percent_of_the_mean_size": 102.8, "mean_absolute_difference_in_changes_between_members_as_percent_of_their_mean_size": 45.7}, "HSE06, relaxed against r²SCAN": {"on_each_member's_sign": {"agree": 5, "disagree": 0}, "on_each_pair's_order": {"agree": 9, "disagree": 0, "too_close_to_tell": 1}, "mean_difference": -0.24, "mean_absolute_difference_as_percent_of_the_mean_size": 23.9, "mean_absolute_difference_in_changes_between_members_as_percent_of_their_mean_size": 14.0}}}]}